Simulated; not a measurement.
{"formula": "Ca2La5Si2", "space_group": "Cmce", "property": "Bader charges", "method": {"name": "r²SCAN, with Bader's analysis of the density", "program": "our DFT code", "known_error": "In our tests on over 100 crystals, our DFT code's and VASP's mean charges of an element differed by 0.01 e in the median, and by about 0.3 e at most, in perchlorates, where our DFT code's match a calculation with all the electrons."}, "notes": ["Sites are numbered by element in the order of the structure's list, and are given only where an element's atoms differ by 0.05 e or more.", "A range is over the atoms of one site, which the magnetic order or its distortion makes unlike.", "A Bader charge is not an oxidation state: in a salt it's usually smaller, and in an alloy it also counts how the atoms share the space.", "Our own script averages the atoms' charges, and gives any maximum of the density on a bond between two like atoms of a non-metal or metalloid to those atoms.", "Electrons between the atoms, as in an electride, count as an atom's unless the density has a maximum there.", "The remaining notes are on the crystal's structure and ground state.", "r²SCAN can give a metal moments that are too large, or that the real one lacks, and can choose the wrong order."], "caution": "The crystal's structure or ground state is in some doubt; see the notes after the results.", "structure": {"cell": {"a": 20.781, "b": 7.86, "c": 7.855}, "sites": [["Ca", "8d", 0.2326, 0, 0], ["La", "4a", 0, 0, 0], ["La", "16g", 0.1023, 0.1821, 0.3201], ["Si", "8f", 0, 0.1107, 0.6119]], "relaxed_in": "r²SCAN", "starting_structure": "a calculated one from the Alexandria database"}, "values": {"mean_charges_e": {"Ca": 0.44, "La": 0.49, "Si": -1.66}, "charges_of_unlike_sites_e": {"La1": 0.35, "La2": {"from": 0.42, "to": 0.58}}, "mean_basin_volumes_Å3": {"Ca": 36.0, "La": 38.2, "Si": 28.8}}, "ground_state": {"method": "r²SCAN", "program": "our DFT code", "energy_above_hull_meV_per_atom": 82, "magnetic_order": "antiferromagnetic", "kind_of_order_is_decided_in_this_method": false}, "notes_on_the_results": {"notes": ["The remaining notes are on the crystal's structure and ground state.", "The magnetic order is undecided, since the lowest states are too close to rank with confidence.", "In its magnetic order, a distortion shifts atoms by up to 0.03 Å, which is averaged out in the structure that is given."]}, "run_times": {"this_property": ["Our DFT code, r²SCAN single point with Bader charges, with its SCF unconverged (36 atoms, 96 k-points, spin-polarised): 30 min on 16 vCPUs (Intel Xeon).", "Our DFT code, r²SCAN single point with Bader charges (36 atoms, 96 k-points, spin-polarised): 55 min on 32 vCPUs (Intel Xeon).", "Together these used 37 vCPU-hours."]}}